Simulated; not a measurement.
{"material": "amorphous SiO₂/largely crystalline HfO₂ with an oxide layer of 75% Rb and 25% Ga", "family": "dipole layers between amorphous silica and largely crystalline hafnia", "design": {"dopant": "Ga", "codopant": "Rb", "share": 75}, "added_cations_1e14_per_cm2": {"Ga": 1.81, "Rb": 5.44}, "method": "Learned potentials made this structure. NEP89 quenched the two films, and PET-MAD relaxed them, and then, with every mass set to 25 u, melted the middle of the stack at 5000 K, held it at 3200 K for 4.5 ps, cooled it to 1400 K in 9 ps and then to 100 K, and relaxed it. r²SCAN at 500 eV (PAW, Γ point, dipole correction) then relaxed it for up to 12 steps, towards 0.12 eV/Å. Atoms tagged 0 stayed where the potentials put them, and those tagged 2 moved as one body. The undoped stacks' and crystalline oxides' values were calculated beforehand in the DFT code, with the same PAW files. A threshold shift is the vacuum step of a blank, which is the same stack with a layer of HfO₂, less this stack's.", "check_against_measurements": "This method missed its check: for six elements, differences between mean shifts were 0.32 V off, where 0.25 was allowed and predicting no change gives 0.44. That supports a large change's direction, and not its size. The other quantities are unchecked. No measured shift was compared for Ga. No measured shift was compared for Rb.", "limits": "There is no silicon channel, gate metal or fixed charge, and the layer was put at the interface by hand. The potentials have no explicit long-range electrostatics. PET-MAD's energies favour large dipoles more than r²SCAN's do, so it probably exaggerates differences between layers. The slab's free faces can set its gap. The melt's height is fixed by an assumed volume for each oxide, which the added thickness mostly repeats.", "note": "This is one small glass. Its step scatters from glass to glass by 0.6 to 1.2 V, depending on the layer, so only the mean of many is a prediction. A state's shares are as the DFT code divides it among the atoms, and another division would give other shares.", "zero_of_the_shifts": "The blank only adds HfO₂ to HfO₂, which should shift nothing, yet its vacuum step lies 0.26 ± 0.05 V from that of the stack with no layer, for an unknown cause. So the zero of these shifts is unsure by about that much, and those from the blank were mostly more negative than the measured ones.", "threshold_shift_of_all_cells_V": {"mean": -1.394, "standard_error": 0.114, "cells": 125, "mean_from_the_stack_with_no_layer": -1.127}, "r2SCAN": {"vacuum_step_hafnia_less_silica_eV": -0.522, "slab_gap_eV": 3.234, "highest_filled_state_shares": {"Si": 0.05, "O": 0.94, "Hf": 0.0, "Rb": 0.01, "Ga": 0.0}, "lowest_empty_state_shares": {"Si": 0.0, "O": 0.51, "Hf": 0.47, "Rb": 0.02, "Ga": 0.0}, "threshold_shift_V": -0.639, "largest_force_left_eV_per_angstrom": 0.057, "dopants": {"Ga": {"effective_coordination_number": 3.97, "oxygen_bond_angstrom": 1.836, "share_of_its_oxygens_on_Si": 0.62, "share_of_its_oxygens_on_Hf": 0.38}, "Rb": {"effective_coordination_number": 6.36, "oxygen_bond_angstrom": 2.932, "share_of_its_oxygens_on_Si": 0.76, "share_of_its_oxygens_on_Hf": 0.42}}, "Si_O_Si_bridges": 41, "oxygens_on_one_Si": 14, "O_O_bonds": 0}, "structure_from_the_learned_potentials": {"cell_angstrom": [10.5, 10.5, 30.0], "elements": "Si Si O O Si O Si O Si Si O O O O O O Si O O Si O O Si O O O O O Si O O O O Si O O Si Si O O Si O Si Si O O Si Si O O O O O O Si O O O O O O O Si O O Si O Si Si O O Si O O O O O O Hf O Hf O O O Hf O O O O O O O Hf O O Hf O O O Hf O Hf Hf Hf Hf O Hf O Hf Hf O Hf O O O O O Hf O O Hf Hf O O Hf Hf O O O O O O O O O Hf Hf O O O Hf O Hf Hf O O Rb Ga O O Ga O Rb Rb Rb Rb Rb O", "tags": "01010000111000011101111001001111111001100001110001010110001110011110111022211112211121111122122211112122122121122121211221212111121112221121111211111111111111", "positions_angstrom": [[4.026, 0.804, 6.368], [8.733, 4.601, 10.686], [7.85, 9.579, 5.522], [8.155, 6.033, 10.122], [6.425, 9.243, 6.28], [7.815, 1.216, 8.736], [9.622, 6.257, 6.198], [5.628, 2.714, 9.016], [6.084, 8.276, 11.207], [2.778, 2.679, 10.892], [3.032, 5.849, 12.148], [0.784, 2.546, 5.678], [5.471, 4.987, 5.729], [0.204, 5.222, 5.497], [9.85, 6.064, 7.816], [6.223, 7.695, 9.719], [6.941, 2.167, 9.786], [1.724, 9.862, 9.636], [6.724, 6.075, 7.79], [6.762, 6.244, 9.362], [10.117, 4.408, 9.816], [3.744, 3.848, 10.391], [1.591, 5.369, 11.412], [9.876, 7.841, 5.851], [8.093, 5.905, 5.688], [5.424, 9.688, 10.993], [2.8, 4.302, 5.617], [1.184, 4.244, 7.69], [8.911, 8.931, 11.435], [6.543, 1.641, 11.263], [1.586, 5.86, 9.774], [2.105, 1.928, 9.598], [8.608, 4.342, 12.231], [4.809, 4.064, 9.248], [5.702, 5.19, 9.954], [3.598, 0.368, 7.902], [8.024, 10.09, 8.646], [3.538, 7.362, 12.389], [7.593, 8.097, 11.909], [4.524, 2.376, 6.212], [1.084, 0.961, 5.981], [5.212, 10.276, 5.896], [9.383, 9.387, 6.092], [0.171, 9.996, 13.474], [0.429, 5.914, 12.287], [3.596, 1.625, 11.74], [1.238, 4.073, 6.078], [2.177, 0.593, 8.691], [4.113, 4.438, 7.869], [5.02, 10.42, 13.656], [6.049, 7.687, 5.882], [5.142, 7.292, 12.092], [2.629, 0.649, 5.5], [8.36, 9.735, 10.162], [3.236, 2.942, 15.476], [6.734, 9.429, 7.882], [9.28, 9.691, 7.697], [1.032, 0.646, 7.568], [7.884, 3.442, 9.904], [1.65, 3.649, 11.575], [10.389, 8.407, 10.969], [10.432, 10.447, 5.399], [4.257, 4.004, 6.312], [0.099, 0.815, 14.405], [3.508, 4.447, 15.014], [1.37, 9.142, 11.029], [1.174, 10.273, 12.198], [0.467, 5.274, 8.71], [4.343, 9.339, 14.617], [9.192, 9.84, 12.764], [2.636, 8.236, 11.375], [6.55, 6.152, 6.195], [5.496, 9.82, 23.789], [7.962, 8.401, 22.446], [2.946, 9.944, 23.902], [1.719, 2.928, 16.32], [0.282, 1.253, 21.935], [3.339, 7.2, 16.399], [1.447, 2.918, 18.418], [10.469, 9.972, 23.945], [9.798, 1.397, 23.592], [4.308, 9.168, 18.318], [0.246, 8.196, 21.928], [5.46, 8.859, 15.698], [9.565, 4.735, 23.459], [0.016, 4.347, 18.796], [0.016, 1.584, 18.506], [7.576, 6.423, 20.501], [5.264, 8.415, 21.6], [0.032, 4.84, 21.67], [3.058, 6.602, 23.83], [7.986, 4.549, 22.275], [6.254, 1.822, 19.814], [0.561, 3.06, 23.739], [8.431, 6.427, 23.92], [6.718, 10.006, 22.219], [4.468, 6.701, 19.17], [6.411, 1.177, 17.947], [5.249, 5.172, 21.721], [0.718, 10.224, 18.664], [5.526, 1.345, 21.983], [3.216, 8.262, 19.78], [4.201, 8.284, 23.34], [1.891, 3.056, 22.213], [5.311, 7.609, 17.341], [2.714, 8.311, 21.926], [1.602, 10.007, 22.296], [2.357, 0.943, 17.759], [4.253, 1.097, 23.593], [8.963, 4.833, 20.2], [9.525, 9.389, 19.048], [9.623, 8.076, 23.497], [0.371, 6.487, 23.801], [4.401, 1.121, 19.55], [2.791, 4.849, 21.985], [5.247, 3.595, 19.418], [5.778, 1.788, 24.601], [3.917, 4.842, 19.963], [2.055, 6.509, 20.17], [8.648, 3.007, 24.301], [6.927, 6.376, 22.402], [0.845, 6.242, 18.428], [8.037, 0.917, 22.871], [2.366, 3.266, 20.154], [4.32, 4.984, 23.494], [1.61, 8.146, 16.016], [2.77, 1.871, 14.38], [1.924, 9.889, 20.239], [2.676, 4.842, 18.048], [3.477, 3.061, 23.664], [9.59, 6.662, 19.222], [7.111, 10.133, 20.264], [0.609, 8.663, 14.259], [5.549, 6.813, 23.777], [2.731, 1.193, 22.072], [1.684, 6.511, 22.232], [1.633, 0.87, 15.754], [7.88, 3.233, 19.846], [6.009, 4.34, 24.281], [1.724, 8.196, 18.26], [4.457, 0.638, 17.738], [7.145, 8.061, 17.952], [8.055, 8.305, 19.623], [6.838, 2.854, 23.361], [0.545, 6.554, 16.464], [3.516, 8.098, 13.851], [5.595, 4.364, 12.736], [3.698, 5.409, 16.563], [0.574, 9.814, 16.636], [5.496, 5.731, 16.729], [5.111, 0.659, 11.972], [4.359, 2.328, 16.45], [8.161, 10.166, 16.308], [10.004, 1.759, 10.862], [7.036, 3.666, 17.065], [0.243, 3.752, 13.953], [9.039, 6.644, 13.92], [3.074, 9.904, 15.563]]}, "structure_after_r2SCAN": {"cell_angstrom": [10.5, 10.5, 30.0], "elements": "Si Si O O Si O Si O Si Si O O O O O O Si O O Si O O Si O O O O O Si O O O O Si O O Si Si O O Si O Si Si O O Si Si O O O O O O Si O O O O O O O Si O O Si O Si Si O O Si O O O O O O Hf O Hf O O O Hf O O O O O O O Hf O O Hf O O O Hf O Hf Hf Hf Hf O Hf O Hf Hf O Hf O O O O O Hf O O Hf Hf O O Hf Hf O O O O O O O O O Hf Hf O O O Hf O Hf Hf O O Rb Ga O O Ga O Rb Rb Rb Rb Rb O", "tags": "01010000111000011101111001001111111001100001110001010110001110011110111022211112211121111122122211112122122121122121211221212111121112221121111211111111111111", "positions_angstrom": [[4.026, 0.804, 6.368], [8.732, 4.598, 10.684], [7.85, 9.579, 5.522], [8.158, 6.03, 10.118], [6.425, 9.243, 6.28], [7.815, 1.216, 8.736], [9.622, 6.257, 6.198], [5.628, 2.714, 9.016], [6.109, 8.252, 11.236], [2.78, 2.686, 10.897], [3.016, 5.867, 12.187], [0.784, 2.546, 5.678], [5.471, 4.987, 5.729], [0.204, 5.222, 5.497], [9.85, 6.064, 7.816], [6.247, 7.71, 9.731], [6.942, 2.167, 9.784], [1.739, 9.864, 9.644], [6.724, 6.075, 7.79], [6.763, 6.252, 9.363], [10.116, 4.402, 9.81], [3.741, 3.857, 10.387], [1.594, 5.38, 11.416], [9.876, 7.841, 5.851], [8.093, 5.905, 5.688], [5.421, 9.657, 11.09], [2.8, 4.302, 5.617], [1.184, 4.244, 7.69], [8.934, 8.937, 11.435], [6.543, 1.632, 11.257], [1.586, 5.862, 9.776], [2.11, 1.926, 9.607], [8.601, 4.329, 12.229], [4.812, 4.066, 9.248], [5.7, 5.198, 9.949], [3.598, 0.368, 7.902], [8.024, 10.09, 8.646], [3.569, 7.375, 12.397], [7.624, 8.096, 11.925], [4.524, 2.376, 6.212], [1.084, 0.961, 5.981], [5.212, 10.276, 5.896], [9.383, 9.387, 6.092], [0.191, 10.009, 13.497], [0.41, 5.92, 12.267], [3.605, 1.646, 11.758], [1.238, 4.073, 6.078], [2.177, 0.593, 8.691], [4.113, 4.438, 7.869], [5.014, 10.537, 13.725], [6.049, 7.687, 5.882], [5.168, 7.23, 12.08], [2.629, 0.649, 5.5], [8.369, 9.732, 10.162], [3.142, 3.12, 15.588], [6.734, 9.429, 7.882], [9.28, 9.691, 7.697], [1.032, 0.646, 7.568], [7.888, 3.438, 9.901], [1.656, 3.662, 11.58], [10.411, 8.41, 10.968], [10.432, 10.447, 5.399], [4.257, 4.004, 6.312], [0.137, 0.854, 14.387], [3.411, 4.625, 15.132], [1.397, 9.132, 11.036], [1.22, 10.237, 12.232], [0.467, 5.274, 8.71], [4.315, 9.428, 14.65], [9.222, 9.86, 12.755], [2.669, 8.224, 11.355], [6.55, 6.152, 6.195], [5.445, 9.987, 23.912], [7.911, 8.568, 22.569], [2.896, 10.11, 24.025], [1.621, 3.047, 16.406], [0.23, 1.425, 22.061], [3.266, 7.354, 16.478], [1.392, 3.074, 18.535], [10.419, 10.138, 24.068], [9.747, 1.564, 23.715], [4.229, 9.336, 18.412], [0.184, 8.354, 22.048], [5.398, 8.976, 15.776], [9.514, 4.901, 23.582], [-0.038, 4.499, 18.922], [-0.011, 1.743, 18.759], [7.526, 6.591, 20.628], [5.222, 8.584, 21.727], [-0.019, 5.006, 21.794], [3.007, 6.768, 23.953], [7.935, 4.716, 22.398], [6.218, 1.969, 19.926], [0.511, 3.227, 23.862], [8.38, 6.594, 24.043], [6.667, 10.172, 22.342], [4.388, 6.871, 19.274], [6.351, 1.351, 18.051], [5.196, 5.333, 21.841], [0.653, 10.379, 18.763], [5.475, 1.512, 22.106], [3.142, 8.426, 19.89], [4.15, 8.45, 23.463], [1.84, 3.223, 22.336], [5.24, 7.77, 17.453], [2.663, 8.477, 22.049], [1.552, 10.174, 22.419], [2.294, 1.064, 17.826], [4.202, 1.264, 23.716], [8.903, 4.992, 20.33], [9.453, 9.521, 19.079], [9.572, 8.243, 23.62], [0.32, 6.653, 23.924], [4.353, 1.288, 19.676], [2.741, 5.015, 22.108], [5.184, 3.757, 19.536], [5.728, 1.954, 24.724], [3.865, 4.998, 20.083], [1.987, 6.681, 20.288], [8.598, 3.173, 24.424], [6.876, 6.542, 22.525], [0.772, 6.396, 18.562], [7.986, 1.084, 22.994], [2.309, 3.427, 20.269], [4.27, 5.151, 23.617], [1.52, 8.275, 16.155], [2.739, 2.065, 14.448], [1.839, 10.035, 20.353], [2.617, 5.001, 18.162], [3.426, 3.228, 23.786], [9.529, 6.816, 19.355], [7.069, 10.31, 20.38], [0.568, 8.694, 14.343], [5.499, 6.98, 23.899], [2.68, 1.359, 22.194], [1.634, 6.678, 22.354], [1.623, 0.979, 15.79], [7.818, 3.405, 19.956], [5.958, 4.506, 24.404], [1.664, 8.348, 18.355], [4.388, 0.815, 17.871], [7.062, 8.223, 18.093], [7.998, 8.471, 19.747], [6.788, 3.021, 23.484], [0.45, 6.692, 16.602], [3.589, 8.173, 13.823], [5.51, 4.311, 12.75], [3.641, 5.569, 16.68], [0.508, 9.992, 16.716], [5.438, 5.889, 16.852], [5.118, 0.67, 12.004], [4.252, 2.506, 16.583], [8.081, 10.268, 16.417], [9.992, 1.748, 10.914], [7.02, 3.836, 17.134], [0.239, 3.788, 13.955], [9.045, 6.664, 13.944], [2.994, 9.987, 15.526]]}, "run_times": ["melt and quench of 2 cells with the learned potential PET-MAD, 64 runs (158 atoms): 2,617 to 5,335 s each on 4 vCPUs (AMD EPYC, Intel Xeon).", "r²SCAN relaxation, 125 runs (158 atoms): 124 to 1,173 s each on 16 vCPUs (AMD EPYC, Intel Xeon).", "HSE06 single point, 4 runs (158 atoms): 615 to 832 s each on 16 vCPUs (Intel Xeon)."]}